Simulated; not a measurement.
{"conductor": "Ru (hcp)", "space_group": "P6_3/mmc (194)", "shape": "a free-standing (0001) film", "atoms_in_the_bare_cut's_repeat": "Ru", "nominal_thickness_nm_at_r²SCAN's_lattice": 0.21, "series": ["The (0001) films of Ru (hcp)"], "about": "The ballistic conductance counts the channels that are open along the current, with the atoms at rest. It's the most that this perfect periodic structure could pass, with ideal contacts, and isn't a resistivity: a real line conducts far less once it's longer than a mean free path, and roughness can scatter its surface's states most.", "method": "Plane-wave PAW DFT in VASP, in r²SCAN, PBEsol and RPBE, at 450 eV, with the datasets Ru_pv, about 15 Å of vacuum and no dipole correction. The structure is r²SCAN's, and in PBEsol and RPBE it's scaled evenly to that method's own bulk volume, without being relaxed again. The self-consistent run, which gives the work function, has a Gaussian smearing of 0.06 eV, and k-points that span 60 Å or more. In its fixed potential we took the bands and their slopes at 1356 k-points in r²SCAN, on a mesh that is 4 times as fine near the Fermi level. Our own script then continued each level linearly across its cell of that mesh, found the chemical potential at 300 K, and averaged the number of open channels over the electrons' energies. The bulk's values are calculated likewise, along the same direction. The nominal thickness is that of a layer that holds the conductor's atoms at the bulk's mean volume for an atom. The excess energy is at 0 K, over as much of the bulk crystal as its atoms make. 1 fΩ m² is 10⁻¹⁵ Ω m², and one quantum is 77.5 µS.", "structure_found_by": "It's a flat cut through the crystal. It keeps r²SCAN's bulk lattice along its plane, in the shortest repeat. PBEsol relaxed all its atoms, both as cut and from a shaken start with no symmetry. The shaken one ended no lower, to within 3 meV, so r²SCAN then relaxed the other. Longer repeats and other packings weren't searched, so it needn't be the lowest form, and a real film might reconstruct or break up. r²SCAN's relaxation has 0.1 eV of smearing, and k-points that span 40 Å or more. With those it also tried a start with parallel moments. The cell is 0.473 eV lower with moments, so it was relaxed again with them, and the other methods start from those. Each method's final run also started from larger moments, whose state is taken, with no further relaxation, if it's over 3 meV lower. Another magnetic order may be lower still.", "tests": "Our sums gave free electrons' exact conductance within 1% in one, two and three dimensions, but they can miscount at a node or a small gap, usually upwards, unless the mesh there is very fine. Several metals' bulk conductances are within about 1% of those that a second code, our DFT code, gave by another method, and CoSi's and CuAl2's within 3%. A finer mesh moved most tested bulks' by at most about 1%. In seven films, of Cu, Ru, Mo, NiAl, MoP, CoSi and NbAs, a cutoff of 600 eV, 5 Å more vacuum, denser k-points or a finer mesh for the bands moved r²SCAN's conductance by at most 1.1%, its excess energy by 0.4% and its work function by 0.03 eV (0.7%). ", "lab_check": "The conductance hasn't been checked against measurements. The work functions missed our check, on 24 clean faces of ten elements, in films of 1.5 nm or more, against Derry, Kern and Worth's recommended values (as arXiv:1902.07811 quotes them). On average r²SCAN's were 0.28 eV (5.9%) off, PBEsol's 0.20 eV (4.2%) and RPBE's 0.41 eV (8.7%), mostly too low, where our mark was 5%. Their changes between faces were 38 to 43% off, against a mark of 35%, though about 89% had the right sign.", "doubts": ["Some of these results are doubtful; see the notes after them."], "results": {"r²SCAN": {"ballistic_conductance_along": {"[11-20]": {"in_quanta_of_2e2_over_h_per_nm_of_width": 8.22, "per_area_of_the_cross_section_per_fOhm_m2": 2.99, "the_bulk's_per_fOhm_m2": 1.46, "over_the_bulk's": 2.05, "quanta_with_the_chemical_potential_shifted_by_eV": {"-0.2": 8.05, "-0.1": 8.11, "+0.1": 8.3, "+0.2": 8.37}, "percent_in_the_up_spin": 36, "conductivity_over_the_bulk's_if_all_states_had_one_lifetime": 2.69}, "[1-100]": {"in_quanta_of_2e2_over_h_per_nm_of_width": 8.06, "per_area_of_the_cross_section_per_fOhm_m2": 2.93, "the_bulk's_per_fOhm_m2": 1.41, "over_the_bulk's": 2.08, "quanta_with_the_chemical_potential_shifted_by_eV": {"-0.2": 7.9, "-0.1": 7.96, "+0.1": 8.15, "+0.2": 8.22}, "percent_in_the_up_spin": 36, "conductivity_over_the_bulk's_if_all_states_had_one_lifetime": 2.69}}, "density_of_states_at_the_chemical_potential_per_eV_and_atom_of_the_conductor": 1.09, "the_bulk's_density_of_states": 0.771, "work_function_eV": 5.02, "excess_energy_eV_per_atom": 2.378, "excess_energy_per_nominal_surface_J_m2": 3.0, "moments_in_the_atoms'_spheres_muB": {"least": 2.02, "most": 2.02, "sum": 2.02}}, "PBEsol": {"lengths_scaled_by": 0.9942, "ballistic_conductance_along": {"[11-20]": {"in_quanta_of_2e2_over_h_per_nm_of_width": 10.4, "per_area_of_the_cross_section_per_fOhm_m2": 3.79, "the_bulk's_per_fOhm_m2": 1.47, "over_the_bulk's": 2.57, "quanta_with_the_chemical_potential_shifted_by_eV": {"-0.2": 10.7, "-0.1": 10.5, "+0.1": 10.2, "+0.2": 9.94}, "percent_in_the_up_spin": 42, "conductivity_over_the_bulk's_if_all_states_had_one_lifetime": 2.77}, "[1-100]": {"in_quanta_of_2e2_over_h_per_nm_of_width": 10.1, "per_area_of_the_cross_section_per_fOhm_m2": 3.69, "the_bulk's_per_fOhm_m2": 1.42, "over_the_bulk's": 2.6, "quanta_with_the_chemical_potential_shifted_by_eV": {"-0.2": 10.5, "-0.1": 10.3, "+0.1": 9.92, "+0.2": 9.72}, "percent_in_the_up_spin": 41, "conductivity_over_the_bulk's_if_all_states_had_one_lifetime": 2.77}}, "density_of_states_at_the_chemical_potential_per_eV_and_atom_of_the_conductor": 1.93, "the_bulk's_density_of_states": 0.777, "work_function_eV": 5.51, "excess_energy_eV_per_atom": 2.8, "excess_energy_per_nominal_surface_J_m2": 3.57, "moments_in_the_atoms'_spheres_muB": {"least": 1.39, "most": 1.39, "sum": 1.39}}, "RPBE": {"lengths_scaled_by": 1.0099, "ballistic_conductance_along": {"[11-20]": {"in_quanta_of_2e2_over_h_per_nm_of_width": 9.07, "per_area_of_the_cross_section_per_fOhm_m2": 3.26, "the_bulk's_per_fOhm_m2": 1.43, "over_the_bulk's": 2.27, "quanta_with_the_chemical_potential_shifted_by_eV": {"-0.2": 9.47, "-0.1": 9.32, "+0.1": 8.72, "+0.2": 8.7}, "percent_in_the_up_spin": 38, "conductivity_over_the_bulk's_if_all_states_had_one_lifetime": 2.73}, "[1-100]": {"in_quanta_of_2e2_over_h_per_nm_of_width": 8.88, "per_area_of_the_cross_section_per_fOhm_m2": 3.19, "the_bulk's_per_fOhm_m2": 1.38, "over_the_bulk's": 2.31, "quanta_with_the_chemical_potential_shifted_by_eV": {"-0.2": 9.23, "-0.1": 9.11, "+0.1": 8.54, "+0.2": 8.52}, "percent_in_the_up_spin": 38, "conductivity_over_the_bulk's_if_all_states_had_one_lifetime": 2.73}}, "density_of_states_at_the_chemical_potential_per_eV_and_atom_of_the_conductor": 1.83, "the_bulk's_density_of_states": 0.845, "work_function_eV": 5.02, "excess_energy_eV_per_atom": 2.248, "excess_energy_per_nominal_surface_J_m2": 2.78, "moments_in_the_atoms'_spheres_muB": {"least": 1.73, "most": 1.73, "sum": 1.73}}, "PBEsol+SOC": {"no_result": "It's magnetic in PBEsol, and we added spin–orbit coupling only where there are no moments."}}, "agreement_on_the_conductance_per_area": {"[11-20]": {"range_across_methods_as_percent_of_their_mean": 24, "it_is": "above the bulk's in every method"}, "[1-100]": {"range_across_methods_as_percent_of_their_mean": 23, "it_is": "above the bulk's in every method"}}, "inside_the_film": {"about": "In r²SCAN. The shares of the conductance along [11-20] weigh each state by its projections on the atoms' spheres, which favour d orbitals.", "layers": 1, "percent_of_the_conductance_by_layer_from_the_top": [["Ru", 100.0]]}, "structure_in_r²SCAN": {"repeat_A": [[2.7086, 0.0, 0.0], [1.3543, 2.3458, 0.0]], "currents'_directions": {"[11-20]": [1.0, 0.0, 0.0], "[1-100]": [0.0, -1.0, 0.0]}, "atoms_A": [["Ru", 1.354, 0.782, 7.5]], "their_moments_muB": [1.93]}, "notes_on_the_results": {"doubts": ["It has moments in r²SCAN, unlike the bulk in these runs. r²SCAN tends to overestimate a metal's moments, so they may be too large or spurious."]}, "run_times": ["r²SCAN relaxation of a bulk crystal, in VASP, 2 runs (2 atoms): 24 to 67 s each on 16 vCPUs (AMD EPYC).", "r²SCAN bands of a bulk crystal, in VASP (2 atoms): 178 s on 16 vCPUs (AMD EPYC).", "PBEsol relaxation of a bulk crystal, in VASP, 2 runs (2 atoms): 9 to 29 s each on 16 vCPUs (AMD EPYC).", "PBEsol bands of a bulk crystal, in VASP (2 atoms): 74 s on 16 vCPUs (AMD EPYC).", "RPBE relaxation of a bulk crystal, in VASP, 2 runs (2 atoms): 18 to 44 s each on 16 vCPUs (AMD EPYC, Intel Xeon).", "RPBE bands of a bulk crystal, in VASP (2 atoms): 67 s on 16 vCPUs (AMD EPYC).", "PBEsol bands with spin–orbit coupling of a bulk crystal, in VASP (2 atoms): 340 s on 16 vCPUs (AMD EPYC).", "PBEsol relaxation of a film, in VASP, 2 runs (1 atoms): 8 to 11 s each on 16 vCPUs (AMD EPYC).", "r²SCAN relaxation of a film, in VASP, 2 runs (1 atoms): 17 to 46 s each on 16 vCPUs (AMD EPYC).", "r²SCAN single point of a film, in VASP, 2 runs (1 atoms): 57 to 68 s each on 16 vCPUs (AMD EPYC, Intel Xeon).", "r²SCAN bands of a film, in VASP (1 atoms): 582 s on 16 vCPUs (AMD EPYC).", "r²SCAN single point of a bulk crystal, in VASP (2 atoms): 41 s on 16 vCPUs (AMD EPYC).", "PBEsol bands of a film, in VASP (1 atoms): 240 s on 16 vCPUs (AMD EPYC).", "PBEsol single point of a film, in VASP (1 atoms): 56 s on 16 vCPUs (AMD EPYC).", "PBEsol single point of a bulk crystal, in VASP (2 atoms): 17 s on 16 vCPUs (AMD EPYC).", "RPBE bands of a film, in VASP (1 atoms): 158 s on 16 vCPUs (AMD EPYC).", "RPBE single point of a film, in VASP (1 atoms): 45 s on 16 vCPUs (AMD EPYC).", "RPBE single point of a bulk crystal, in VASP (2 atoms): 25 s on 16 vCPUs (Intel Xeon)."]}